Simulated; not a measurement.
{"formula": "Nb6NiRu", "space_group": "I4/mmm", "property": "electric field gradients and quadrupole couplings", "method": {"name": "r²SCAN", "program": "our DFT code", "known_error": "In our tests on 74 crystals, 83 quadrupole couplings of various elements lay typically 10% from the measured ones, and within 25% four times in five, though small ones can be far off."}, "notes": ["The gradients are for atoms at rest. Vzz is the tensor's principal value of largest size. A coupling is the size of eQVzz/h, for the isotope's tabulated quadrupole moment Q (Stone, IAEA, INDC(NDS)-0833, 2021). A site's number counts its element's sites in the structure's order.", "The gradient at Ni is less sure than the known error says. In our repeats of gradients over 0.3 × 10²¹ V/m² that passed our other checks, our DFT code's and VASP's sizes differed by over a quarter at 17 of 48 sites of Ni and 12 of 44 of Ir, against 4% of all others."], "caution": "Some of these results are doubtful; see the notes after them.", "values": {"sites": {"Nb1": {"Vzz_1e21_V_per_m2": 6.6, "asymmetry": 0.0, "Vzz_axis": "along c", "isotope": "93Nb", "quadrupole_coupling_size_MHz": 51.0, "highest_NQR_line_MHz": 8.51}, "Nb2": {"Vzz_1e21_V_per_m2": 1.85, "asymmetry": 0.9, "Vzz_axis": "along c (towards a neighbouring Nb)", "isotope": "93Nb", "quadrupole_coupling_size_MHz": 14.4, "highest_NQR_line_MHz": 2.23}, "Ni": {"Vzz_1e21_V_per_m2": -3.58, "asymmetry": 0.0, "isotope": "61Ni", "quadrupole_coupling_size_MHz": 14.0, "highest_NQR_line_MHz": 7.0}, "Ru": {"Vzz_1e21_V_per_m2": -12.2, "asymmetry": 0.0, "isotope": "101Ru", "quadrupole_coupling_size_MHz": 136, "highest_NQR_line_MHz": 40.7}}}, "structure": {"cell": {"a": 4.572, "c": 12.696}, "sites": [["Nb", "4e", 0, 0, 0.2494], ["Nb", "8g", 0, 0.5, 0.1213], ["Ni", "2a", 0, 0, 0], ["Ru", "2b", 0, 0, 0.5]], "relaxed_in": "r²SCAN", "starting_structure": "a calculated one from the Alexandria database"}, "ground_state": {"method": "r²SCAN", "program": "our DFT code", "energy_above_hull_meV_per_atom": 102, "magnetic_order": "none"}, "notes_on_the_results": {"notes": ["By Löwdin's projections, Nb1's d orbitals hold 4.39 electrons, and dxy + dx²−y² − (dxz + dyz)/2 − dz² is +0.02, with z along the axis of Vzz; Nb2's d orbitals hold 4.28 electrons, and dxy + dx²−y² − (dxz + dyz)/2 − dz² is +0.01, with z along the axis of Vzz. These counts move charge from anions to cations, so they compare only between sites with like neighbours, and to about 0.03 electron. A positive imbalance makes Vzz more positive, but uneven p orbitals, which aren't counted, often outweigh it.", "At Ni and Ru, a coarser mesh of k-points may change the gradient by up to a quarter, or by 0.04 × 10²¹ V/m² where it is small.", "Where the asymmetry is near 1, Vzz's sign and axis say little."]}, "run_times": {"this_property": ["Our DFT code, r²SCAN single point with electric field gradients (8 atoms, 3,087 k-points): 19 s on 16 vCPUs (Intel Xeon).", "Our DFT code, r²SCAN single point with electric field gradients (8 atoms, 1,600 k-points): 50 s on 4 vCPUs (Intel Xeon).", "Our DFT code, r²SCAN single point (8 atoms, 800 k-points): 34 s on 4 vCPUs (Intel Xeon).", "Together these used 11 vCPU-minutes."]}}